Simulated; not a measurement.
{"formula": "LaSc3Al8", "space_group": "R3m", "property": "relaxed structure and formation energy", "method": {"name": "r²SCAN", "program": "dft", "known_error": "On alloys and other crystals with few anions or none in our tests, it missed measured formation enthalpies by 0.05 eV per atom and volumes by 1.5% on average. Its competing phases and elements may have used any of our builds. Put on one zero, their energies agreed within 0.13 meV per atom in nine of ten, but about one magnetic run in fifty ended in another state."}, "notes": ["A learned potential took the relaxation's first steps, and DFT finished it. No distortion of lower symmetry was looked for, except any that an order of spins or orbitals brings, so the crystal may be unstable against one.", "The hull is built from a list of measured and predicted phases of these elements, in the same method. Most of those were relaxed by a learned potential and then loosely by DFT, which in a few left the potential's cell as it was.", "In our tests the cohesive energies of 22 transition metals missed by 0.4 eV per atom on average, and a compound carries its elements' errors in proportion.", "The states at the Fermi level are averaged over about 0.1 eV.", "A label such as Sc1 counts that element's sites, in the structure's order.", "The formation energy is relative to double hcp La, hcp Sc (ferromagnetic in r²SCAN, unlike the real metal; the moments lower that metal by about 40 meV per Sc atom) and fcc Al.", "Our list of phases has no other structure of this formula, so none was compared."], "values": {"formation_energy_eV_per_atom": -0.494, "energy_above_hull_meV_per_atom": 39, "cohesive_energy_eV_per_atom": 4.22, "band_gap_eV": 0.0, "states_at_fermi_level_per_eV_per_atom": 0.58, "unenhanced_sommerfeld_coefficient_mJ_per_K2_per_mol_of_atoms": 1.38, "density_g_per_cm3": 3.53, "volume_Å3_per_atom": 19.19, "magnetic_order": "none", "dimensions_of_bonding": 3, "is_polar": true, "nearest_neighbours_Å": {"Al–Al": 2.67, "Sc–Al": 3.12, "La–Al": 3.19}, "neighbours": {"La": "12 Al (3 at 3.19, 6 at 3.26 and 3 at 3.28 Å) and 4 Sc (3 at 3.37 and 1 at 3.41 Å)", "Sc1": "12 Al (3 at 3.12, 6 at 3.16 and 3 at 3.19 Å), 3 Sc at 3.33 Å and 1 La at 3.41 Å", "Sc2": "12 Al (3 at 3.14, 6 at 3.15 and 3 at 3.19 Å) and 4 Sc (1 at 3.26 and 3 at 3.33 Å)", "Sc3": "12 Al (6 at 3.19, 3 at 3.20 and 3 at 3.39 Å), 1 Sc at 3.26 Å and 3 La at 3.37 Å", "Al1": "6 Al (3 at 2.78 and 3 at 2.84 Å), 3 La at 3.19 Å and 3 Sc at 3.20 Å [icosahedron]", "Al2": "6 Al (3 at 2.67 and 3 at 2.68 Å) and 6 Sc at 3.19 Å [icosahedron]", "Al3": "6 Al at 2.68 to 2.84 Å, 4 Sc (1 at 3.14, 2 at 3.16 and 1 at 3.39 Å) and 2 La at 3.26 Å [icosahedron]", "Al4": "6 Al at 2.67 to 2.78 Å, 5 Sc (1 at 3.12, 2 at 3.15 and 2 at 3.19 Å) and 1 La at 3.28 Å [icosahedron]"}, "lowest_mixture_of_other_formulas": [{"formula": "ScAl2", "space_group": "Fd-3m", "share_of_atoms": 0.75, "formation_energy_eV_per_atom": -0.53, "structure_is_from": "the Materials Project"}, {"formula": "LaAl2", "space_group": "Fd-3m", "share_of_atoms": 0.25, "formation_energy_eV_per_atom": -0.541, "structure_is_from": "the Materials Project"}], "energy_above_that_mixture_meV_per_atom": 39}, "structure": {"cell": {"a": 5.44, "c": 26.954}, "sites": [["La", "3a", 0, 0, 0], ["Sc", "3a", 0, 0, 0.1265], ["Sc", "3a", 0, 0, 0.501], ["Sc", "3a", 0, 0, 0.6218], ["Al", "3a", 0, 0, 0.3119], ["Al", "3a", 0, 0, 0.8134], ["Al", "9b", 0.1655, 0.8345, 0.3999], ["Al", "9b", 0.168, 0.832, 0.8933]], "relaxed_in": "r²SCAN", "before_relaxation": {"source": "a calculated one from the Alexandria database", "space_group": "R3m", "cell": {"a": 5.444, "c": 27.121}, "sites": [["La", "3a", 0, 0, 0], ["Sc", "3a", 0, 0, 0.1265], ["Sc", "3a", 0, 0, 0.5014], ["Sc", "3a", 0, 0, 0.6213], ["Al", "3a", 0, 0, 0.312], ["Al", "3a", 0, 0, 0.8136], ["Al", "9b", 0.1656, 0.8344, 0.3999], ["Al", "9b", 0.1678, 0.8322, 0.8936]]}}, "notes_on_the_results": {"notes": ["The relaxed crystal is itself among the listed phases, one from Alexandria.", "No lower state came from starting with parallel or opposed spins."]}, "run_times": {"relaxation_and_ground_state": ["The learned potential PET-MAD, first guess at the structure, which DFT may not use (12 atoms): 12 s on 4 vCPUs (AMD EPYC).", "r²SCAN single point, 10 runs (12 atoms): from 11 s (196 k-points, light settings) to 27 s (196 k-points, spin-polarised, light settings) on 4 vCPUs (AMD EPYC), summing to 3.5 min.", "r²SCAN single point, 2 runs (24 atoms, spin-polarised, light settings): 12 s (98 k-points) and 21 s (100 k-points) on 16 vCPUs (AMD EPYC).", "r²SCAN relaxation (12 atoms, 196 k-points, 5 steps): 10 s on 16 vCPUs (AMD EPYC).", "r²SCAN single point with band energies (12 atoms, 196 k-points, bands at 98 k-points): 11 s on 16 vCPUs (AMD EPYC).", "Together these used 29 vCPU-minutes."]}}